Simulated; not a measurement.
{"formula": "C26H22N4O10Zn2", "space_group": "P-1", "property": "relaxed structure and formation energy", "method": {"name": "r²SCAN+rVV10", "program": "dft", "known_error": "On molecular and organic crystals with hydrogen in our tests, none with a Hubbard U, it put 14 formation energies 0.1 eV per atom below their measured enthalpies, and made volumes 5% too small, on average. Its competing phases and elements may have used one too. Put on one zero, their energies agreed within 0.13 meV per atom in nine of ten, but about one magnetic run in fifty ended in another state."}, "notes": ["The hull is built from a list of measured and predicted phases of these elements, in the same method. Most of those were relaxed by a learned potential and then loosely by DFT, which in a few left the potential's cell as it was.", "The formation energy leaves out zero-point energy, which matters with so much hydrogen.", "An organic compound can lie far above the hull and still keep, since its bonds change only over high barriers.", "The groups are judged by their atoms' distances, and leave out bonds to metals.", "A label such as N1 counts that element's sites, in the structure's order.", "The formation energy is relative to N₂ molecules, H₂ molecules, hcp Zn, graphite and O₂ molecules.", "Our list of phases has no other structure of this formula, so none was compared.", "The gap in r²SCAN+rVV10 is typically 20 to 30% too narrow, by our tests."], "values": {"formation_energy_eV_per_atom": -0.365, "energy_above_hull_meV_per_atom": 203, "cohesive_energy_eV_per_atom": 5.1, "band_gap_eV": 3.0, "gap_is_direct": true, "least_direct_gap_eV": 3.0, "density_g_per_cm3": 1.83, "volume_Å3_per_atom": 9.64, "magnetic_order": "none", "covalent_groups_of_non_metals_per_formula_unit": {"C8H10N4": 1, "C9H6O5": 2}, "dimensions_of_bonding": 2, "is_polar": false, "nearest_neighbours_Å": {"H–C": 1.08, "C–O": 1.24, "N–C": 1.33, "C–C": 1.37, "Zn–O": 1.95}, "neighbours": {"N1": "2 C at 1.33 and 1.38 Å (107° apart) and 1 Zn at 1.97 Å", "N2": "3 C (1 at 1.35, 1 at 1.38 and 1 at 1.45 Å)", "H1, H2, H3, H4, H5, H6, H7, H8, H9, H10 and H11": "1 C at 1.08 to 1.09 Å", "Zn": "4 O (3 at 1.95 to 2.03 and 1 at 2.46 Å) and 1 N at 1.97 Å [1 more O at 2.92 Å]", "C1 and C2": "1 H at 1.08 Å, 1 C at 1.37 Å and 1 N at 1.38 Å (C–C–N 106 to 109°)", "C3 and C6": "2 O at 1.24 to 1.29 Å (122 to 123° apart) and 1 C at 1.49 Å", "C4": "3 H at 1.09 Å and 1 O at 1.43 Å", "C5, C12 and C13": "1 H at 1.08 Å and 2 C at 1.39 to 1.40 Å (C–C–C 119 to 121°)", "C7": "1 H at 1.08 Å and 2 N at 1.33 and 1.35 Å (N–C–N 110°)", "C8 and C9": "3 C at 1.39 to 1.49 Å", "C10": "2 H at 1.09 Å (109° apart), 1 N at 1.45 Å and 1 C at 1.53 Å (N–C–C 110°)", "C11": "1 O at 1.35 Å and 2 C at 1.39 and 1.40 Å", "O1, O4 and O5": "1 C at 1.27 to 1.29 Å and 1 Zn at 1.95 to 2.03 Å (C–O–Zn 100 to 128°)", "O2": "1 C at 1.24 Å and 1 Zn at 2.46 Å (C–O–Zn 79°)", "O3": "2 C at 1.35 and 1.43 Å (117° apart)"}, "shortest_distances_of_other_pairs_Å": {"Zn–C": 2.55, "Zn–Zn": 3.78}, "lowest_mixture_of_other_formulas": [{"formula": "(NH4)2CO3·H2O", "space_group": "Pnma", "share_of_atoms": 0.398, "formation_energy_eV_per_atom": -0.855, "structure_is_from": "OQMD"}, {"formula": "C", "share_of_atoms": 0.383}, {"formula": "NH3·H2O", "space_group": "Pbca", "share_of_atoms": 0.109, "formation_energy_eV_per_atom": -0.675}, {"formula": "ZnO", "space_group": "P6_3mc", "share_of_atoms": 0.062, "formation_energy_eV_per_atom": -1.665, "structure_is_from": "the Materials Project"}, {"formula": "H2O", "space_group": "R-3", "share_of_atoms": 0.047, "formation_energy_eV_per_atom": -1.067, "structure_is_from": "the Materials Project"}], "energy_above_that_mixture_meV_per_atom": 203}, "structure": {"cell": {"a": 8.038, "b": 8.299, "c": 10.092, "alpha": 101.07, "beta": 99.79, "gamma": 106.09}, "sites": [["N", "2i", 0.162, 0.2353, 0.4088], ["N", "2i", 0.2879, 0.0518, 0.4744], ["H", "2i", 0.071, 0.9545, 0.734], ["H", "2i", 0.0867, 0.8145, 0.3526], ["H", "2i", 0.0844, 0.8752, 0.9864], ["H", "2i", 0.113, 0.4392, 0.8968], ["H", "2i", 0.1699, 0.0716, 0.1221], ["H", "2i", 0.3007, 0.9306, 0.0958], ["H", "2i", 0.3648, 0.8533, 0.5356], ["H", "2i", 0.4161, 0.3242, 0.5567], ["H", "2i", 0.419, 0.2378, 0.7916], ["H", "2i", 0.4705, 0.2015, 0.2143], ["H", "2i", 0.4794, 0.0638, 0.6464], ["Zn", "2i", 0.1617, 0.467, 0.3902], ["C", "2i", 0.0527, 0.0701, 0.34], ["C", "2i", 0.1301, 0.9543, 0.3798], ["C", "2i", 0.2119, 0.5566, 0.68], ["C", "2i", 0.2029, 0.9821, 0.0449], ["C", "2i", 0.2421, 0.5382, 0.926], ["C", "2i", 0.2619, 0.5169, 0.1712], ["C", "2i", 0.3027, 0.2202, 0.489], ["C", "2i", 0.3129, 0.6138, 0.8276], ["C", "2i", 0.3392, 0.5923, 0.0639], ["C", "2i", 0.4252, 0.9891, 0.5386], ["C", "2i", 0.4276, 0.1993, 0.996], ["C", "2i", 0.4783, 0.7442, 0.8654], ["C", "2i", 0.5036, 0.7216, 0.102], ["O", "2i", 0.0497, 0.462, 0.6504], ["O", "2i", 0.1356, 0.3793, 0.1382], ["O", "2i", 0.2713, 0.0688, 0.9467], ["O", "2i", 0.2919, 0.6007, 0.5885], ["O", "2i", 0.3289, 0.6045, 0.2992]], "relaxed_in": "r²SCAN+rVV10", "before_relaxation": {"source": "a measured one from the Crystallography Open Database", "space_group": "P-1", "cell": {"a": 8.307, "b": 8.392, "c": 10.135, "alpha": 99.45, "beta": 101.38, "gamma": 106.49}, "sites": [["N", "2i", 0.1665, 0.2348, 0.4082], ["N", "2i", 0.2939, 0.0541, 0.4726], ["H", "2i", 0.0481, 0.9578, 0.7203], ["H", "2i", 0.0928, 0.8403, 0.3514], ["H", "2i", 0.1081, 0.8942, 0.9906], ["H", "2i", 0.1325, 0.4552, 0.8992], ["H", "2i", 0.1842, 0.0637, 0.1069], ["H", "2i", 0.2967, 0.9446, 0.0857], ["H", "2i", 0.3799, 0.8733, 0.5406], ["H", "2i", 0.4003, 0.3101, 0.5432], ["H", "2i", 0.4392, 0.2492, 0.8053], ["H", "2i", 0.4794, 0.2136, 0.2001], ["H", "2i", 0.4819, 0.0579, 0.6336], ["Zn", "2i", 0.1596, 0.4658, 0.3891], ["C", "2i", 0.0601, 0.071, 0.3418], ["C", "2i", 0.1371, 0.9588, 0.3808], ["C", "2i", 0.2098, 0.5564, 0.6787], ["C", "2i", 0.2114, 0.9877, 0.0396], ["C", "2i", 0.2413, 0.5391, 0.9257], ["C", "2i", 0.2574, 0.5167, 0.1709], ["C", "2i", 0.3063, 0.2191, 0.4864], ["C", "2i", 0.3108, 0.613, 0.8276], ["C", "2i", 0.3359, 0.5915, 0.0642], ["C", "2i", 0.4305, 0.992, 0.5388], ["C", "2i", 0.4343, 0.2056, 0.9951], ["C", "2i", 0.4738, 0.7394, 0.8664], ["C", "2i", 0.4972, 0.7173, 0.1026], ["O", "2i", 0.0502, 0.468, 0.6493], ["O", "2i", 0.1325, 0.3832, 0.1378], ["O", "2i", 0.2786, 0.0779, 0.9444], ["O", "2i", 0.2885, 0.5956, 0.5882], ["O", "2i", 0.3238, 0.6012, 0.2981]]}}, "measured": ["Measured at an unlisted temperature: a = 8.307 Å, b = 8.392 Å, c = 10.135 Å, α = 99.45°, β = 101.38° and γ = 106.49° (Qin et al., CrystEngComm, 2012; COD 7207640). The relaxed volume is 4.5% smaller. In the measured cell, the relaxed fractional coordinates put every atom but H within 0.11 Å of its measured place, and every H within 0.23 Å. A measured place of H is often rough, above all where it was found with X-rays, which hardly see H and put it too near the atom that it is bonded to."], "notes_on_the_results": {"notes": ["DFT reaches this structure both by itself and after a learned potential has taken the relaxation's first steps. No distortion of lower symmetry was looked for, except any that an order of spins or orbitals brings, so the crystal may be unstable against one.", "The strongest bonds, judged by their lengths, form layers, and the shortest contact between those is H–H at 2.07 Å. Between atoms other than H it is C–O at 3.12 Å.", "No moments survive from a start with parallel spins.", "The band gap is direct, at the zone-boundary point k = (0.5, −0.5, 0.5). Here k is in the reciprocal axes of the conventional cell."]}, "run_times": {"relaxation_and_ground_state": ["The learned potential PET-MAD, first guess at the structure, which DFT may not use (64 atoms): 63 s on 4 vCPUs (Intel Xeon).", "r²SCAN+rVV10 single point, 2 runs (64 atoms, 18 k-points, spin-polarised): 20 to 21 s each on 16 vCPUs (AMD EPYC).", "r²SCAN+rVV10 relaxation, 3 runs (64 atoms): from 36 s (72 k-points, 2 steps) to 55 s (18 k-points, 16 steps) on 16 vCPUs (AMD EPYC), summing to 2.2 min.", "r²SCAN+rVV10 single point with band energies, 3 runs (64 atoms, 18 k-points): from 18 s (bands at 24 k-points) to 38 s (bands at 96 k-points) on 16 vCPUs (AMD EPYC), summing to 81 s.", "Together these used 72 vCPU-minutes."]}}